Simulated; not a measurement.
{"subject": "Diffusion of one Y adatom on monolayer h-BN", "series": ["Adatoms on monolayer h-BN, in which the adatom changes", "Y adatoms on free-standing monolayers, in which the monolayer changes"], "substrate": "The cell has B₂₅N₂₅ and one adatom, in 12.50 × 12.50 Å at 60°, and is 15.5 Å high. The sheet is free-standing, with no atom held, and its unstrained r²SCAN+rVV10 lattice constant is 2.499 Å. The clean slab was relaxed in each semilocal method, also from one random shake, which found nothing lower by over 0.02 eV.", "method": {"r²SCAN+rVV10": "Plane-wave PAW in the DFT code, with a cutoff of 510 eV (the middle of a smooth one), 2 × 2 k-points centred on Γ, Gaussian smearing of 0.01 eV extrapolated to zero, and a dipole correction. Spin is collinear, with a free moment. Each site and saddle is converged to 0.03 eV/Å on DFT's own forces, and each saddle's DFT curvature along its path is negative or nearly zero, unless a doubt says otherwise. Forces had an SCF tolerance of 1e-6 eV an atom, which is looser than the default. Each energy had the default, and the program's search for lower electronic states.", "rev-vdW-DF2": "Converged in the same way at its own lattice constant (+0.4%), with a cutoff of 510 eV. r²SCAN+rVV10's points didn't give its barriers, so it had a search of its own, from those paths.", "PBEsol": "Converged in the same way at its own lattice constant (+0.2%), with a cutoff of 510 eV. r²SCAN+rVV10's points didn't give its barriers, so it had a search of its own, from those paths.", "HSE06+D3(BJ)": "Single points on r²SCAN+rVV10's structures, at 510 eV, with the search for lower electronic states. D3 has its published weights, under which its coefficients can jump along a path, so the barriers are HSE06's without it. Only each route's highest saddle was repeated.", "search": "The learned potential PET-MAD-S v1.6.0, corrected to this case's 81 r²SCAN+rVV10 points, proposed the structures. From 6 unlike places it found 1 site and traced 3 paths between sites. Exchange with the surface's atoms isn't covered. Every energy here is DFT's, but which sites a saddle joins, and the stability of each point in other directions, rest on that corrected potential.", "left_out": "The energies have no zero-point or thermal part, and no spin–orbit coupling. The cell is neutral, and the surface has no defects but those named."}, "known_errors": ["Against 87 measured barriers on flat faces, mostly of metals, r²SCAN+rVV10's median error is 26% (0.08 eV), more often too high than too low, which misses our mark of 20%. Between cases that share an adatom or a substrate and differ by over 0.1 eV, it has the right order in 169 of 186 pairs, with a mean error of 47% of the mean difference. The measurements have errors too, and those of different laboratories sometimes differ severalfold. Only 9 of them aren't on metals (Ge(001), Si(001), TiO2(110), graphene), and there the median error is 31% (0.09 eV), or 26% in PBEsol.", "Against 26 measured adsorption energies of metal atoms, nearly all on metals, r²SCAN+rVV10's median error is 26% (0.53 eV; always guessing the measured median gives 15%), and it binds too strongly in 21. That misses our mark of 10%.", "A harder search from other starts, begun on another potential, was made for 10 random cases of this sort. It changed 1 of 8 barriers by over 0.03 eV (+0.03 eV), and 1 more had a value in only one of the searches. Rearranged structures are only met by chance, and it met one over 0.1 eV below the usual search's lowest in none of those cases. In one its lowest site was 0.4 eV (15%) higher.", "In 5 random cases on sheets, a wider cell changed barriers by a mean of 0.01 eV (2% of their mean size) and at most 0.02 eV, and adsorption energies by a mean of 0.03 eV (1% of their mean size) and at most 0.08 eV. In 1 case the larger cell gave no barrier."], "meanings": "An adsorption energy is from the clean slab and the free atom, and is negative where the atom binds. A barrier for hopping is the highest saddle on the lowest route that was found from the adatom's lowest site to a copy of it, less that site's energy. A structure counts as rearranged, and not as a site, if an atom of the slab has left its place, or if the adatom lies over 2 Å below where it would touch the slab from above (by covalent radii).", "doubts": ["Some of these results are doubtful; see the notes after them."], "energies_eV": {"barrier for hopping, in the easiest direction": {"PBEsol": 0.189}, "adsorption energy": {"r²SCAN+rVV10": -0.609, "PBEsol": -0.785, "HSE06+D3(BJ)": -0.435}}, "not_found": ["r²SCAN+rVV10 has no barrier for hopping in the easiest direction, as it didn't converge on a saddle at the top of the path.", "rev-vdW-DF2 has no barrier for hopping in the easiest direction, as it didn't converge on the starting site.", "The adsorption energy isn't given in rev-vdW-DF2, as its search lost a lower site."], "agreement_between_methods": ["The adsorption energy spans 0.350 eV among these 3 methods, or 57% of their mean size.", "They agree on the sign of each energy that more than one of them gives."], "rates_per_second": {"about": "At 25, 100, 250 and 400 °C, for crossing one copy of that saddle from the site that its barrier counts from, by transition-state theory with no tunnelling or recrossing. The prefactors haven't been checked against measurements, and an error of 0.1 eV in a barrier changes a rate 49-fold at 25 °C and 5.6-fold at 400 °C.", "hopping, in the easiest direction": {"prefactor": "6.2e12, 7.8e12, 1.1e13, 1.4e13 (assumed to be kT/h, so these rates may be tenfold off or more)", "PBEsol": "4.0e9, 2.2e10, 1.6e11, 5.4e11"}}, "sites_and_saddles_in_r²SCAN+rVV10": {"lowest site": {"place": "a hexagon's centre", "nearest_neighbours_A": "1 N at 2.68, 1 B at 2.72, 1 B at 2.74, 1 N at 2.77, 1 N at 2.78, 1 B at 2.88", "height_over_the_clean_slab's_outermost_atom_A": 2.4, "most_displaced_atom_of_the_slab": "N, by 0.07 Å", "adatom's_Bader_charge_e": 0.42, "adatom's_Hirshfeld_moment_muB": 0.63, "cell's_moment_muB": 1.0, "highest_filled_and_lowest_empty_level_at_the_sampled_k_points_from_the_vacuum_eV": {"r²SCAN+rVV10": [-3.29, -2.15], "HSE06+D3(BJ)": [-3.56, -2.12]}, "atoms_around_the_adatom_A": "Y 0.00 0.00 0.00; N -0.01 1.30 -2.35; B 1.25 0.60 -2.34; B -1.28 0.60 -2.35; N 1.23 -0.86 -2.32; N -1.26 -0.86 -2.33; B -0.01 -1.60 -2.40; B -0.01 2.76 -2.36; N 2.50 1.31 -2.42; N -2.52 1.31 -2.42; B 2.49 -1.59 -2.35; B -2.52 -1.59 -2.35; N -0.01 -3.03 -2.45"}}, "in_the_other_searches": {"rev-vdW-DF2": {"lowest site": {"place": "the site above B", "nearest_neighbours_A": "1 B at 2.42, 1 N at 2.72, 1 N at 2.73, 1 N at 2.74", "size_of_the_adatom's_moment_muB": 0.71}}, "PBEsol": {"lowest site": {"place": "a hexagon's centre", "nearest_neighbours_A": "3 N at 2.57, 3 B at 2.60", "size_of_the_adatom's_moment_muB": 1.91}, "saddle of the easiest hop": {"place": "0.4 Å from the site above B", "nearest_neighbours_A": "1 B at 2.40, 1 N at 2.59, 1 N at 2.60", "size_of_the_adatom's_moment_muB": 0.7}}}, "clean_surface": {"band_edges_on_a_Γ_centred_3x3_mesh_from_the_vacuum_eV": {"r²SCAN+rVV10": [-6.04, -0.84], "HSE06+D3(BJ)": [-6.57, -0.9]}, "the_same_at_the_k_points_of_the_adatom's_runs,_which_can_miss_the_edges": {"r²SCAN+rVV10": [-6.23, -0.84], "HSE06+D3(BJ)": [-6.77, -0.9]}}, "free_atom": {"moment_muB": {"r²SCAN+rVV10": 1.0, "rev-vdW-DF2": 1.0, "PBEsol": 1.0, "HSE06+D3(BJ)": 1.0}}, "notes_on_the_results": {"doubts": ["In PBEsol the spin differs between a site and its saddle. The barrier assumes that it changes freely, and a crossing of the two states elsewhere on the path could lie higher.", "The methods give the adatom unlike spins at its lowest site, with 0.6 μB in r²SCAN+rVV10, 0.7 μB in rev-vdW-DF2, 1.9 μB in PBEsol and 0.6 μB in HSE06+D3(BJ)."]}, "run_times": ["r²SCAN+rVV10 scan of a sheet's lattice constant in the DFT code (2 atoms): 7 s on 8 vCPUs (AMD EPYC).", "r²SCAN+rVV10 relaxation of a clean slab (50 atoms): 38 s on 16 vCPUs (AMD EPYC).", "search for sites and paths on the learned potential PET-MAD-S v1.6.0 (51 atoms): 75 s on 8 vCPUs (AMD EPYC).", "r²SCAN+rVV10 single points that steer the search in the DFT code, 6 runs (51 atoms): 9 to 16 s each on one H100.", "search for sites and paths on the learned potential PET-MAD-S v1.6.0, corrected to the DFT points so far, 19 runs (51 atoms): 94 to 884 s each on 8 vCPUs (AMD EPYC, Intel Xeon).", "r²SCAN+rVV10 points that settle a minimum, and its search for lower states, in the DFT code, 3 runs (51 atoms): 56 to 86 s each on one H100.", "r²SCAN+rVV10 points that settle a saddle, and its search for lower states, in the DFT code, 5 runs (51 atoms): 39 to 185 s each on one H100.", "r²SCAN+rVV10 single point of a clean slab, with the search for lower states, in the DFT code (50 atoms): 35 s on 16 vCPUs (AMD EPYC).", "r²SCAN+rVV10 states of a free atom in the DFT code (1 atoms): 197 s on 8 vCPUs (Intel Xeon).", "r²SCAN+rVV10 single point of a clean slab, for its band edges, in the DFT code (50 atoms): 6 s on one H200.", "rev-vdW-DF2 scan of a sheet's lattice constant in the DFT code (2 atoms): 8 s on 8 vCPUs (AMD EPYC).", "rev-vdW-DF2 relaxation of a clean slab, 2 runs (50 atoms): 7 to 60 s each on 16 vCPUs (AMD EPYC).", "rev-vdW-DF2 single point of a clean slab, with the search for lower states, in the DFT code (50 atoms): 23 s on 16 vCPUs (AMD EPYC).", "rev-vdW-DF2 states of a free atom in the DFT code (1 atoms): 54 s on 8 vCPUs (AMD EPYC 9755).", "rev-vdW-DF2 points that settle a minimum, and its search for lower states, in the DFT code, 8 runs (51 atoms): 35 to 99 s each on one H100.", "rev-vdW-DF2 single points that steer the search in the DFT code, 3 runs (51 atoms): 10 to 12 s each on one H100.", "rev-vdW-DF2 points that settle a saddle, and its search for lower states, in the DFT code, 6 runs (51 atoms): 38 to 152 s each on one H100.", "PBEsol scan of a sheet's lattice constant in the DFT code (2 atoms): 7 s on 8 vCPUs (AMD EPYC).", "PBEsol relaxation of a clean slab, 2 runs (50 atoms): 7 to 28 s each on 16 vCPUs (AMD EPYC).", "PBEsol single point of a clean slab, with the search for lower states, in the DFT code (50 atoms): 20 s on 16 vCPUs (AMD EPYC).", "PBEsol states of a free atom in the DFT code (1 atoms): 20 s on 8 vCPUs (AMD EPYC 9755).", "PBEsol points that settle a minimum, and its search for lower states, in the DFT code, 2 runs (51 atoms): 28 to 56 s each on one H100.", "PBEsol single points that steer the search in the DFT code, 3 runs (51 atoms): 12 to 23 s each on one H100.", "PBEsol points that settle a saddle, and its search for lower states, in the DFT code (51 atoms): 54 s on one H100.", "HSE06+D3(BJ) single point of a clean slab, with the search for lower states, in the DFT code (50 atoms): 27 s on one H200.", "HSE06+D3(BJ) states of a free atom in the DFT code (1 atoms): 75 s on 8 vCPUs (Intel Xeon 6975P-C).", "HSE06+D3(BJ) single point of a clean slab, for its band edges, in the DFT code (50 atoms): 14 s on one H200.", "HSE06+D3(BJ) single points, with the search for lower states, in the DFT code (51 atoms): 33 s on one H100."]}